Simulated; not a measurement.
{"film": "Al3Ta", "face": "Al₃Ta(110)", "precursor": "Ta((CH3)3CN)(N(CH3)2)3", "co_reactants": ["Al(N(CH3)2)3", "H2"], "about": "A calculated cycle of thermal atomic layer deposition (ALD), in growth on one face of the film itself, so it says nothing of nucleation on another material. Its values are calculated, and use a measurement only where they say so. The precursor and the process may never have been tried, and volatility wasn't calculated. * marks an adsorbed species, (g) a gas and (s) a solid. Formulas show which atoms are joined, and no multiple bonds.", "caveat": "In rev-vdW-DF2's tests of this slab with Cl, CO and an adatom, a finer k-mesh than the energies' moved an energy of adsorption by up to 0.01 eV (0.7%), a wider cell (where the site was the same) by 0.01 eV (0.6%), and more held layers by 0.04 eV (2.3%), where the percentages are of those energies' mean size.", "series": ["Thermal ALD on Al₃Ta(110) with Al(N(CH3)2)3 and then H2, in which the metal's precursor changes", "Thermal ALD on Al₃Ta(110) from Ta((CH3)3CN)(N(CH3)2)3, in which the co-reactant changes", "Thermal ALD from Ta((CH3)3CN)(N(CH3)2)3 and Al(N(CH3)2)3 and then H2, in which the film or its face changes"], "conditions": "Ta((CH3)3CN)(N(CH3)2)3 at 10 Pa for 2 s, then Al(N(CH3)2)3 at 100 Pa for 10 s, then H2 at 100 Pa for 10 s, each followed by 5 s in vacuum. Single Al(N(CH3)2)3 units are in equilibrium with larger molecules, which are taken to land as such units with no barrier.", "method": {"slab": "The slab was cut from the crystal at rev-vdW-DF2's lattice (a = 3.846, c = 8.550 Å), and is 8.1 Å thick, with its lowest 57% of atoms held and Al outermost. In rev-vdW-DF2 it had the lowest surface energy of 23 endings of 9 low-index faces that aren't polar, each in its smallest cell, at chemical potentials midway between those of the film's equilibria with its two neighbouring solids.", "dft": "Plane-wave PAW DFT in our DFT code. Each adsorbed fragment and each step was calculated alone on a slab about 11 to 14 Å wide. Learned potentials proposed poses and paths, and rev-vdW-DF2 gave the structures and the adsorbates' harmonic vibrations. r²SCAN+rVV10, optB88-vdW and RPBE are single points on those. optB88-vdW is close kin to rev-vdW-DF2, so their agreement shows little. RPBE has no dispersion, and can leave a molecule unbound on those structures, which acts as a false barrier to its landing, so its kinetics means little for bulky precursors.", "network": "The steps were listed by rule: the loss of each ligand, the scissions of small fragments, chosen transfers of H and of ligands, and the ways to volatile products. A step outside that list may be faster. A metal complex or silane that any of our cycles doses is taken only in the pose in which it lands, even where a step makes it on the face. Some have a form that is lower by 0.2 to about 2 eV, so such a step can be far too slow. A larger ligand breaks down only by the one or two routes that a rough search with the learned potential PET-MAD found easiest, and takes H in one order. That choice matters: for one Ru precursor, adding other cycles' carbon fragments cut the growth 7 to 600 times, and the precursor's own deposition thousands of times. The co-reactant by itself runs on all this cycle's steps, which depend on the precursor's ligands, so its own deposit, and whether growth counts as self-limited, can differ greatly between cycles on one face.", "rates": "Harmonic transition-state theory, on the adsorbates' own modes less a saddle's lowest, with those under 50 cm⁻¹ raised to that, and ideal gases with their full entropy. There's no tunnelling, and equivalent paths count once. Diffusion and a molecule's landing in its adsorbed state are assumed to have no barrier. An atom joins or leaves a solid, with no barrier, as a bare adatom. On a flat face a lone one usually lies well above the solid, so the last ligand may leave more easily at a real step or island. A metal atom can also do so with one of the face's O, as at a kink, and in a further run with one halogen. Either can give etching, which may or may not be real. Where DFT's layers of a compound film's own elements, or of Al or Zn, gather into islands, atoms also pass straight between those and the solids, which can speed etching as well as growth, though a step's values are a lone adatom's. Other atoms first have to leave theirs.", "simulation": "Our own mean-field rate equations, with 15 sites a nm² and nothing fitted to measurements, ran from the clean face for up to 100 cycles. Residues can go on building up for thousands, so even a growth that isn't marked as still changing may later fall, or stop. By-products never return, one with a metal, Si or B but no C or H leaves no faster than its vapour pressure in that functional allows (where it isn't also a reactant, and the calculated solids and 100 Pa of O2 can make it up; RPBE's is often many powers of ten above the others', and can give false etching), and the face keeps its structure. In a cycle, residues stay on top and block the face, and a solid that their chemical potentials favour is only noted. The precursor was also run by itself, on the steps that all its cycles on this face share, and once more with its metal's carbides, nitrides, oxides and phosphides free to grow and one atomic layer of the film within reach. Any carbon of its own can also become graphite, with no barrier, in a third such run, and in no other. In those three its own O, and its N except on a nitride, are crowded as its other fragments are. No other solid has a surface of its own, so the model can miss the growth of an oxide that ends a real window. The cycles ended sooner only where they repeated exactly, or were very slow to integrate. Any others are marked as still changing if their deposit varied by over 5% plus 0.005 atoms a nm² in the last 30, unless they swing. A swing's mean can depend on the time steps. The metal and each calculated compound of the film's two elements can grow, with no barrier to nucleation or to mixing, though a bare metal atom reaches a compound only through its pure solid, and one atomic layer of the earlier film can react in each cycle, or in the whole of a reactant's run by itself. Many windows rest on that depth. Bare foreign adatoms that are under 1e-20 a site name no solid, unless the face also holds islands of them, or bare carbon chains.", "crowding": "A fragment's binding weakens as in DFT's layers of it, or of one with the same two or more atoms other than H, and steeply beyond the densest, which a small cell can make too sharp for a large ligand. Any other, and NH3, is raised by the layer's spreading pressure times its van der Waals footprint, and if it's volatile by at most its binding. Any attraction in DFT's layers is left out, unless single atoms gather into islands. A gas with a calculated vapour pressure counts as volatile above 1e-4 Pa, a sharp switch that can itself start or stop the growth. Only this cycle's own layers lend their curves, so another cycle on this face may crowd the same fragment differently. A molecule that may lie on top of the layer takes almost no room, so one that evaporates slowly can pile up past a layer. A metal complex's saddle is raised as its reactants are, and any other by the mean of its two sides. There are no hydrogen bonds between unlike species, so NH3 and H2O are hindered too much. In 5678 of our rev-vdW-DF2 calculations of a fragment or a saddle in a layer of another, made after this rule was chosen, the mean rise was 0.52 eV, and 0.80 eV by this rule, whose mean error was 0.50 eV (77% of the rises' mean size). 40% of those layers were of O, CO, Cl or F, and 75% on pure metals. A full layer can jam, since a step's products need their whole size in it, which can give a false lack of growth. Growth can be very sensitive to those sizes: making one residue 7% smaller cut one cycle's a hundredfold, and giving fragments that differ only in H their own sizes, in place of one, moved some onsets by over 200 K, in several functionals alike. The model also assumes that H crowds only H, that bare metal atoms crowd only each other, that a co-reactant's own O, N, halogen, Si, B, Al or Zn species crowd only each other (but for O beside a halide or oxide precursor), and that all the rest crowd each other. In DFT's layers those groups do crowd each other. The assumption stands in for a real layer's defects and for reactions on top of it, so the groups' amounts can add up to more than a real face holds. One further run has a single group. Where a layer was calculated in two cells, and its lone fragment binds more strongly in the wider one than in the narrower, that gain is left out, as is any smaller repulsion."}, "checks_against_measurements": ["This model missed our pass mark against published processes (70% of each outcome right, and temperatures within 50 K, better than guessing their median and 75% in order). So did an earlier version, whose cases guided its changes. It ran at its own doses, on flat faces, and is fitted to no case, but wasn't built blind to any. Growth counted, self-limited or not, at any temperature that the paper tried, unless one foreign solid stayed favoured. The figures are rev-vdW-DF2's. Its new cases are too few for a pass. Of 6 processes that grew the metal, it grew it in 3, but all of those are just old cases with one more dose. In 6 that grew an oxide or a nitride, it grew no metal, but nothing else either. For 7 precursors, its temperatures of decomposition were a mean 219 K from the published ones (42% of the absolute temperature; +162 K with its sign), or 120 K (23%; +40 K) if their carbon can become graphite, against 85 K for guessing their median. Many of the published ones are only upper bounds, and one is disputed. On the old cases, which are no test of the changes, it grew the metal in 19 of the 24 that did (RPBE in 4, and rev-vdW-DF2 in 2 if every adsorbate crowds every other), and wrongly in 3 of the 11 that didn't. It was off by 78 K (16%; +58 K) in 18 lowest reported temperatures of growth, against 47 K for guessing, and by 267 K (50%; +255 K) in 8 of decomposition, or 126 K (24%; +37 K) with graphite, against 86 K. Temperatures outside 50 to 650 °C count as those ends, and without graphite 9 of the 15 precursors didn't decompose below 650 °C. Most of the processes that grew the metal burn the ligands of Ru, Rh or Ir, and none confirms the model's growth from a chloride, or of a silicide or an aluminide.", "Against the tabulated enthalpies of 26 whole reactions of 12 precursors (halides, carbonyls and RuO₄), for each molecule of precursor, the mean absolute error was 1.57 eV (47% of the mean size) in rev-vdW-DF2, 1.59 (47%) in r²SCAN+rVV10, 1.94 (57%) in optB88-vdW and 1.76 (52%) in RPBE. Every one was too far uphill in every method, so the methods' spread doesn't show this error. VASP repeated three of them in all but RPBE, and was a further 0.05 to 0.36 eV uphill (2% to 13% of the error). In rev-vdW-DF2, 93 differences between them of over 0.3 eV (5.1 on average) were 15% off, and 95% had the right sign. So rev-vdW-DF2 missed our pass mark (0.5 eV and 15%). For 3 that burn two precursors' ligands, the mean absolute error was 5.53 eV (8.9% of the mean size) in rev-vdW-DF2, 4.46 (7.1%) in r²SCAN+rVV10, 5.67 (9.1%) in optB88-vdW and 4.88 (7.8%) in RPBE. So rev-vdW-DF2 missed our pass mark (the same).", "Against 15 barriers of small molecules on Ru, Rh, Ir and NiAl, derived from measurements (three are those of functionals that match molecular beams, one of them RPBE), the mean absolute error was 0.41 eV (46% of the mean size) in rev-vdW-DF2, 0.50 (55%) in r²SCAN+rVV10, 0.35 (39%) in optB88-vdW and 0.16 (18%) in RPBE. On average rev-vdW-DF2 put the 7 from the gas 0.56 eV (77%) too low, the 5 splittings on the surface 0.29 eV (31%) too low and the 3 recombinations 0.28 eV (22%) too high. In rev-vdW-DF2, 29 differences between them of over 0.2 eV (0.87 on average) were 58% off, and 86% had the right sign. So rev-vdW-DF2 missed our pass mark (0.2 eV and 25%, with differences under 50% off and 85% right in sign). RPBE met it. Trends between faces are barely tested. No measured case had a halogen, a precursor or a large ligand, or was on Mo or a silicide.", "Against 9 binding energies of H, O and small molecules on Ru, Rh and Ir, derived from measurements, the mean absolute error was 0.33 eV (29% of the mean size) in rev-vdW-DF2, 0.49 (43%) in r²SCAN+rVV10, 0.33 (29%) in optB88-vdW and 0.29 (25%) in RPBE. In rev-vdW-DF2, all of them were too strong. RPBE's error is mostly that of NH₃ and two alkanes, which it binds too weakly or not at all. In rev-vdW-DF2, 7 differences between them of over 0.2 eV (0.61 on average) were 25% off, and 100% had the right sign. So rev-vdW-DF2 missed our pass mark (0.2 eV and 25%, with differences under 50% off and 85% right in sign). Trends between faces are barely tested. No measured case had a halogen, a precursor or a large ligand, or was on Mo or a compound."], "this_network": {"fragments": 85, "steps": {"with a saddle": 125, "with no saddle on their lowest proposed path": 3}, "layers": 15}, "how_steps_are_given": "Each functional's list is the reaction energy and the barrier (electronic, in eV), and log10 of the rate constant per second at 200, 300 and 400 °C. All are for the bare face, and count from reactants that lie apart, so crowding changes them. A rate is the constant times each reactant's coverage, and a landing's is for one site at its dose's pressure. The bonds and the prefactor are rev-vdW-DF2's, and the prefactor goes with the electronic barrier at 300 °C. The lists of fastest steps rank only scissions, chosen transfers and desorption, and not additions or most other reverse steps, which may be faster.", "cycle": {"simulation": "rev-vdW-DF2's at 400 °C", "outcome": "the cycles deposit an excess of the co-reactant's metal, with solid C favoured", "route": "A closed route for one unit of film, which doesn't run at any useful rate. It's pieced together from the commonest steps in any of that simulation's cycles, with a preference for taking up a co-reactant and for ordinary by-products. On balance this route takes up no H2.", "net": {"reaction": "Ta((CH3)3CN)(N(CH3)2)3(g) + 3/2 [Al(N(CH3)2)3]2(g) → Al3Ta(s) + CH3C(CH2)CH3(g) + 13/2 HN(CH3)2(g) + 9/2 CH3NCH2(g) + 2 HCN(g) + 3/2 H2(g)", "electronic energy, and free energy at 200, 300 and 400 °C with each gas at 1 bar, in eV": {"rev-vdW-DF2": [14.89, 3.81, 1.73, -0.34], "r²SCAN+rVV10": [15.97, 4.89, 2.81, 0.74], "optB88-vdW": [15.91, 4.83, 2.75, 0.68], "RPBE": [10.0, -1.08, -3.16, -5.23]}, "agreement": "The functionals disagree on the sign at 300 °C, where they differ by up to 5.97 eV, or 229% of its mean size.", "by_other_methods": {"about": "Enthalpy at 298 K, partly from measurement. The gases and the solid's free atoms are in each method, in Gaussians, with rev-vdW-DF2's vibrations. The atoms condense by their elements' measured enthalpies of sublimation (CRC Handbook, 2000), and a compound forms from its elements in rev-vdW-DF2. It has no spin–orbit coupling, whose lowering of a heavy atom would put deposition further downhill. No rate or simulation uses it. Against the tabulated enthalpies of 12 reductions of gaseous halides and oxides by H₂, the mean absolute error was 0.46 eV (20% of the mean size) in ωB97M-V, 0.55 (23%) in ωB97M(2) and 0.35 (15%) in CCSD(T). So ωB97M-V missed our pass mark (0.5 eV and 15%). On the 26 reactions by which the slabs' methods were checked, the mean absolute error was 0.72 eV (21% of the mean size) in ωB97M-V, 0.85 (25%) in ωB97M(2) and 0.32 (9.4%) in CCSD(T). On the 3 that burn ligands, the mean absolute error was 1.68 eV (2.7% of the mean size) in ωB97M-V, 1.68 (2.7%) in ωB97M(2) and 0.32 (2.1%) in CCSD(T) (on the 1 that gave a value). No scored case had Rh or Ir.", "enthalpy_at_25_°C_eV": {"ωB97M-V": 14.46, "ωB97M(2)": 14.81}}}, "doses": [{"dose": "Ta((CH3)3CN)(N(CH3)2)3", "sum": "Ta((CH3)3CN)(N(CH3)2)3(g) + 3 Al* → Al3Ta(s) + CH3C(CH2)CH3(g) + 3 CH3NCH2(g) + 3/2 H2(g) + NH*", "steps": [{"step": "Ta((CH3)3CN)(N(CH3)2)3(g) → Ta((CH3)3CN)(N(CH3)2)3*", "rev-vdW-DF2": [-2.58, 0.0, 3.6, 3.6, 3.5], "r²SCAN+rVV10": [-2.8, 0.0, 3.6, 3.6, 3.5], "optB88-vdW": [-2.7, 0.0, 3.6, 3.6, 3.5], "RPBE": [0.32, 0.32, -10.9, -10.1, -9.5]}, {"step": "Ta((CH3)3CN)(N(CH3)2)3* → Ta((CH3)3CN)(N(CH3)2)2* + N(CH3)2*", "rev-vdW-DF2": [-0.67, 0.63, 7.3, 8.5, 9.3], "r²SCAN+rVV10": [-0.63, 0.68, 6.8, 8.0, 8.9], "optB88-vdW": [-0.63, 0.63, 7.4, 8.5, 9.3], "RPBE": [-1.12, 0.45, 9.3, 10.1, 10.7], "bonds_at_the_saddle": "Ta–N 3.28 Å", "log10_prefactor": 14.0}, {"step": "Ta((CH3)3CN)(N(CH3)2)2* → Ta((CH3)3CN)(N(CH3)2)* + N(CH3)2*", "rev-vdW-DF2": [-0.33, 0.68, 6.2, 7.5, 8.3], "r²SCAN+rVV10": [-0.29, 0.75, 5.5, 6.8, 7.8], "optB88-vdW": [-0.33, 0.63, 6.7, 7.9, 8.6], "RPBE": [-0.49, 0.74, 5.5, 6.9, 7.8], "bonds_at_the_saddle": "Ta–N 3.29 Å", "log10_prefactor": 13.4}, {"step": "Ta((CH3)3CN)(N(CH3)2)* → Ta(N(CH3)2)* + (CH3)3CN*", "rev-vdW-DF2": [1.04, 1.75, -5.2, -2.0, 0.2], "r²SCAN+rVV10": [1.07, 1.89, -6.7, -3.3, -0.8], "optB88-vdW": [1.01, 1.72, -4.9, -1.8, 0.4], "RPBE": [0.87, 1.73, -5.0, -1.9, 0.4], "bonds_at_the_saddle": "Ta–N 3.40 Å", "log10_prefactor": 13.3}, {"step": "(CH3)3CN* → CH3C(CH2)(CH3)N* + H*", "rev-vdW-DF2": [0.88, 1.87, -5.8, -2.6, -0.4], "r²SCAN+rVV10": [1.02, 1.98, -6.9, -3.5, -1.1], "optB88-vdW": [0.87, 1.96, -6.7, -3.4, -1.0], "RPBE": [0.98, 2.02, -7.4, -3.9, -1.5], "bonds_at_the_saddle": "C–H 1.55 Å", "log10_prefactor": 13.9}, {"step": "CH3C(CH2)(CH3)N* → CH3C(CH2)CH3* + N*", "rev-vdW-DF2": [0.37, 0.74, 6.1, 7.4, 8.4], "r²SCAN+rVV10": [0.37, 0.79, 5.5, 7.0, 8.0], "optB88-vdW": [0.3, 0.69, 6.6, 7.8, 8.7], "RPBE": [0.03, 0.6, 7.5, 8.6, 9.4], "bonds_at_the_saddle": "C–N 2.31 Å", "log10_prefactor": 13.9}, {"step": "CH3C(CH2)CH3* → CH3C(CH2)CH3(g)", "rev-vdW-DF2": [0.55, 0.55, 10.7, 11.5, 12.1], "r²SCAN+rVV10": [0.59, 0.59, 10.3, 11.2, 11.8], "optB88-vdW": [0.6, 0.6, 10.1, 11.1, 11.7], "RPBE": [-0.1, 0.0, 13.0, 13.1, 13.1], "log10_prefactor": 16.4}, {"step": "Ta(N(CH3)2)* → Ta* + N(CH3)2*", "note": "Its lowest proposed path had no saddle. Any further barrier is the height of a pose on that path over the lowest one.", "rev-vdW-DF2": [0.35, 6.3, 7.4, 8.2], "r²SCAN+rVV10": [0.59, 0.75, 4.1, 5.5, 6.6], "optB88-vdW": [0.34, 6.4, 7.4, 8.2], "RPBE": [0.72, 1.01, 1.3, 3.2, 4.6], "log10_prefactor": 12.2}, {"step": "N(CH3)2* → CH3NCH2* + H*", "times": "3", "rev-vdW-DF2": [0.98, 1.4, 0.0, 2.3, 4.0], "r²SCAN+rVV10": [1.06, 1.51, -1.3, 1.3, 3.1], "optB88-vdW": [0.98, 1.36, 0.3, 2.6, 4.2], "RPBE": [1.18, 1.33, 0.6, 2.9, 4.5], "bonds_at_the_saddle": "C–H 1.99 Å", "log10_prefactor": 14.6}, {"step": "CH3NCH2* → CH3NCH2(g)", "times": "3", "rev-vdW-DF2": [1.58, 1.58, 1.8, 4.6, 6.5], "r²SCAN+rVV10": [1.65, 1.65, 1.0, 4.0, 6.0], "optB88-vdW": [1.6, 1.6, 1.6, 4.4, 6.4], "RPBE": [0.66, 0.66, 11.6, 12.7, 13.1], "log10_prefactor": 18.5}, {"step": "2 H* → H2*", "times": "3/2", "rev-vdW-DF2": [-0.18, 0.82, 4.8, 6.3, 7.4], "r²SCAN+rVV10": [-0.15, 0.85, 4.4, 6.0, 7.1], "optB88-vdW": [-0.17, 0.86, 4.4, 5.9, 7.1], "RPBE": [-0.28, 0.8, 5.0, 6.5, 7.5], "bonds_at_the_saddle": "H–H 1.22 Å", "log10_prefactor": 13.5}, {"step": "H2* → H2(g)", "times": "3/2", "rev-vdW-DF2": [0.06, 0.06, 11.6, 11.5, 11.5], "r²SCAN+rVV10": [0.05, 0.05, 11.6, 11.5, 11.5], "optB88-vdW": [0.07, 0.07, 11.5, 11.4, 11.4], "RPBE": [-0.01, 0.0, 12.3, 12.1, 12.0], "log10_prefactor": 12.0}, {"step": "H* + N* → NH*", "rev-vdW-DF2": [-0.96, 0.71, 6.0, 7.4, 8.3], "r²SCAN+rVV10": [-1.1, 0.72, 6.0, 7.3, 8.2], "optB88-vdW": [-0.91, 0.8, 5.2, 6.6, 7.7], "RPBE": [-0.99, 0.72, 6.0, 7.3, 8.2], "bonds_at_the_saddle": "N–H 1.66 Å", "log10_prefactor": 13.6}, {"step": "Ta* → Ta(s)", "reaction_energy_eV": {"rev-vdW-DF2": -2.2, "r²SCAN+rVV10": -2.41, "optB88-vdW": -2.14, "RPBE": -2.03}}, {"step": "2 Ta(s) + Al* → Ta2Al(s)", "times": "1/2", "reaction_energy_eV": {"rev-vdW-DF2": -0.96, "r²SCAN+rVV10": -1.23, "optB88-vdW": -0.92, "RPBE": -1.01}}, {"step": "1/5 Ta2Al(s) + Al* → 2/5 Al3Ta(s)", "times": "5/2", "reaction_energy_eV": {"rev-vdW-DF2": -0.61, "r²SCAN+rVV10": -0.75, "optB88-vdW": -0.59, "RPBE": -0.6}}]}, {"dose": "Al(N(CH3)2)3", "sum": "3/2 [Al(N(CH3)2)3]2(g) + NH* → 3 Al* + 13/2 HN(CH3)2(g) + 3/2 CH3NCH2(g) + 2 HCN(g)", "steps": [{"step": "[Al(N(CH3)2)3]2(g) → 2 Al(N(CH3)2)3*", "times": "3/2", "rev-vdW-DF2": [-4.02, 0.0, 4.7, 4.6, 4.3], "r²SCAN+rVV10": [-4.21, 0.0, 4.7, 4.6, 4.5], "optB88-vdW": [-3.94, 0.0, 4.7, 4.6, 4.5], "RPBE": [-1.47, 0.0, -0.3, -1.7, -2.7]}, {"step": "Al(N(CH3)2)3* → Al(N(CH3)2)2* + N(CH3)2*", "times": "3", "rev-vdW-DF2": [-0.07, 0.74, 4.8, 6.2, 7.1], "r²SCAN+rVV10": [-0.01, 0.8, 4.2, 5.6, 6.7], "optB88-vdW": [-0.01, 0.77, 4.4, 5.8, 6.8], "RPBE": [-0.27, 0.76, 4.5, 6.0, 6.9], "bonds_at_the_saddle": "Al–N 2.97 Å", "log10_prefactor": 12.6}, {"step": "Al(N(CH3)2)2* → Al(N(CH3)2)* + N(CH3)2*", "times": "3", "rev-vdW-DF2": [0.5, 1.03, 2.6, 4.4, 5.8], "r²SCAN+rVV10": [0.61, 1.17, 1.1, 3.2, 4.7], "optB88-vdW": [0.5, 1.02, 2.7, 4.5, 5.9], "RPBE": [0.5, 1.03, 2.5, 4.4, 5.7], "bonds_at_the_saddle": "Al–N 3.03 Å", "log10_prefactor": 13.5}, {"step": "Al(N(CH3)2)* → Al* + N(CH3)2*", "times": "3", "rev-vdW-DF2": [-0.36, 0.37, 10.2, 10.8, 11.3], "r²SCAN+rVV10": [-0.33, 0.49, 8.8, 9.7, 10.3], "optB88-vdW": [-0.36, 0.35, 10.3, 11.0, 11.4], "RPBE": [-0.41, 0.26, 11.2, 11.7, 12.0], "bonds_at_the_saddle": "Al–N 2.88 Å", "log10_prefactor": 14.0}, {"step": "N(CH3)2* → CH3NCH2* + H*", "times": "5/2", "values": "as above"}, {"step": "CH3NCH2* → CH3N* + CH2*", "rev-vdW-DF2": [-0.7, 1.0, 4.1, 5.8, 7.1], "r²SCAN+rVV10": [-0.73, 1.06, 3.4, 5.3, 6.6], "optB88-vdW": [-0.82, 0.96, 4.5, 6.2, 7.4], "RPBE": [-0.71, 0.97, 4.3, 6.0, 7.3], "bonds_at_the_saddle": "C–N 2.25 Å", "log10_prefactor": 14.6}, {"step": "CH3NCH2* → CH3NCH2(g)", "times": "3/2", "values": "as above"}, {"step": "CH3N* → CH2N* + H*", "rev-vdW-DF2": [1.03, 1.27, 1.5, 3.5, 5.0], "r²SCAN+rVV10": [1.1, 1.39, 0.2, 2.5, 4.1], "optB88-vdW": [1.05, 1.3, 1.2, 3.3, 4.8], "RPBE": [1.14, 1.18, 2.2, 4.1, 5.5], "bonds_at_the_saddle": "C–H 1.77 Å", "log10_prefactor": 14.7}, {"step": "CH2N* → CH2* + N*", "rev-vdW-DF2": [-0.11, 1.22, 1.0, 3.2, 4.7], "r²SCAN+rVV10": [-0.06, 1.27, 0.5, 2.7, 4.3], "optB88-vdW": [-0.25, 1.21, 1.1, 3.3, 4.8], "RPBE": [-0.21, 1.23, 0.9, 3.0, 4.6], "bonds_at_the_saddle": "C–N 2.00 Å", "log10_prefactor": 13.9}, {"step": "CH2* → CH* + H*", "times": "2", "rev-vdW-DF2": [0.64, 0.91, 4.9, 6.4, 7.4], "r²SCAN+rVV10": [0.69, 0.93, 4.8, 6.3, 7.4], "optB88-vdW": [0.64, 0.97, 4.3, 5.9, 7.0], "RPBE": [0.8, 1.09, 3.0, 4.8, 6.1], "bonds_at_the_saddle": "C–H 1.81 Å", "log10_prefactor": 14.4}, {"step": "NH* → H* + N*", "rev-vdW-DF2": [0.96, 1.68, -2.8, 0.1, 2.1], "r²SCAN+rVV10": [1.1, 1.82, -4.3, -1.2, 1.0], "optB88-vdW": [0.91, 1.71, -3.0, -0.2, 1.9], "RPBE": [0.99, 1.71, -3.1, -0.2, 1.8], "bonds_at_the_saddle": "N–H 1.66 Å", "log10_prefactor": 14.9}, {"step": "N(CH3)2* + H* → HN(CH3)2*", "times": "13/2", "rev-vdW-DF2": [0.03, 1.18, 1.9, 4.0, 5.5], "r²SCAN+rVV10": [-0.05, 1.21, 1.6, 3.7, 5.3], "optB88-vdW": [0.09, 1.26, 1.0, 3.3, 4.9], "RPBE": [-0.12, 1.14, 2.2, 4.3, 5.7], "bonds_at_the_saddle": "N–H 1.56 Å", "log10_prefactor": 14.3}, {"step": "HN(CH3)2* → HN(CH3)2(g)", "times": "13/2", "rev-vdW-DF2": [1.19, 1.19, 5.1, 7.1, 8.4], "r²SCAN+rVV10": [1.28, 1.28, 4.1, 6.2, 7.7], "optB88-vdW": [1.22, 1.22, 4.8, 6.8, 8.2], "RPBE": [12.0, 12.7, 13.1], "log10_prefactor": 17.5}, {"step": "CH* + N* → HCN*", "times": "2", "rev-vdW-DF2": [0.46, 1.07, 2.0, 4.0, 5.3], "r²SCAN+rVV10": [0.45, 1.1, 1.6, 3.7, 5.1], "optB88-vdW": [0.59, 1.15, 1.1, 3.2, 4.7], "RPBE": [0.39, 1.04, 2.3, 4.2, 5.5], "bonds_at_the_saddle": "C–N 1.94 Å", "log10_prefactor": 13.3}, {"step": "HCN* → HCN(g)", "times": "2", "rev-vdW-DF2": [1.33, 1.33, 3.3, 5.7, 7.4], "r²SCAN+rVV10": [1.38, 1.38, 2.8, 5.3, 7.0], "optB88-vdW": [1.31, 1.31, 3.5, 5.9, 7.6], "RPBE": [0.58, 0.58, 11.3, 12.3, 13.0], "log10_prefactor": 17.4}]}]}, "competing_reactions": {"fastest_steps_of_each_reactant_and_ligand": {"Ta((CH3)3CN)(N(CH3)2)3*": [{"step": "Ta((CH3)3CN)(N(CH3)2)3* → Ta((CH3)3CN)(N(CH3)2)2* + N(CH3)2*", "values": "as above"}, {"step": "Ta((CH3)3CN)(N(CH3)2)3* + H* → Ta((CH3)3CN)(N(CH3)2)2* + HN(CH3)2*", "rev-vdW-DF2": [-0.64, 1.13, 3.0, 5.0, 6.5], "r²SCAN+rVV10": [-0.68, 1.23, 1.9, 4.1, 5.7], "optB88-vdW": [-0.53, 1.23, 2.0, 4.2, 5.7], "RPBE": [-1.23, 0.98, 4.6, 6.3, 7.6], "bonds_at_the_saddle": "Ta–N 3.77 Å, N–H 1.53 Å", "log10_prefactor": 14.9}, {"step": "Ta((CH3)3CN)(N(CH3)2)3* → Ta((CH3)3CN)(CH3NCH2)(N(CH3)2)2* + H*", "rev-vdW-DF2": [0.06, 1.22, 0.9, 3.0, 4.4], "r²SCAN+rVV10": [0.1, 1.35, -0.5, 1.8, 3.4], "optB88-vdW": [0.06, 1.22, 1.0, 3.0, 4.5], "RPBE": [0.14, 1.3, 0.1, 2.2, 3.8], "bonds_at_the_saddle": "C–H 2.02 Å", "log10_prefactor": 13.7}, {"step": "Ta((CH3)3CN)(N(CH3)2)3* → Ta((CH3)3CN)(N(CH3)2)3(g)", "rev-vdW-DF2": [2.58, 2.58, -3.4, 1.2, 4.4], "r²SCAN+rVV10": [2.8, 2.8, -5.8, -0.8, 2.7], "optB88-vdW": [2.7, 2.7, -4.6, 0.2, 3.5], "RPBE": [-0.32, 0.0, 13.0, 13.1, 13.1], "log10_prefactor": 23.9}], "Al(N(CH3)2)3*": [{"step": "Al(N(CH3)2)3* → Al(N(CH3)2)2* + N(CH3)2*", "values": "as above"}, {"step": "Al(N(CH3)2)3* → Al(N(CH3)2)3(g)", "rev-vdW-DF2": [2.96, 2.96, -10.9, -5.6, -1.8], "r²SCAN+rVV10": [3.16, 3.16, -13.1, -7.4, -3.4], "optB88-vdW": [2.99, 2.99, -11.2, -5.8, -2.1], "RPBE": [1.16, 1.16, 8.2, 10.2, 11.6], "log10_prefactor": 20.4}], "H2*": [{"step": "H2* → H2(g)", "values": "as above"}, {"step": "H2* → 2 H*", "rev-vdW-DF2": [0.18, 1.0, 0.3, 1.9, 3.0], "r²SCAN+rVV10": [0.15, 1.01, 0.1, 1.8, 3.0], "optB88-vdW": [0.17, 1.03, -0.1, 1.6, 2.8], "RPBE": [0.28, 1.08, -0.6, 1.2, 2.5], "bonds_at_the_saddle": "H–H 1.22 Å", "log10_prefactor": 10.7}], "(CH3)3CN*": [{"step": "(CH3)3CN* → CH3C(CH2)(CH3)N* + H*", "values": "as above"}], "N(CH3)2*": [{"step": "N(CH3)2* → CH3NCH2* + H*", "values": "as above"}]}, "the_precursor_alone": {"about": "One dose and purge of the precursor on the clean face at 400 °C, in rev-vdW-DF2's simulation.", "gases_given_off_less_taken_up_per_nm2": {"CH3NCH2(g)": 9.3, "H2(g)": 5.9, "Ta((CH3)3CN)(N(CH3)2)3(g)": -3.2, "CH3C(CH2)CH3(g)": 2.8, "HN(CH3)2(g)": 0.23, "HCN(g)": 0.13, "CH3(g)": 0.064}, "left_on_each_nm2": {"NH*": 1.1, "(CH3)3CN*": 0.27, "Al*": 0.24, "CCC*": 0.077, "Ta(CH3C(CH2)(CH3)N)*": 0.066}, "one_of_its_routes": "1/5 Al3Ta(s) + Ta((CH3)3CN)(N(CH3)2)3(g) → 3/5 Ta2Al(s) + CH3C(CH2)CH3(g) + 3 CH3NCH2(g) + 2 H2(g) + N*", "steps": [{"step": "Ta((CH3)3CN)(N(CH3)2)3(g) → Ta((CH3)3CN)(N(CH3)2)3*", "values": "as above"}, {"step": "Ta((CH3)3CN)(N(CH3)2)3* → Ta((CH3)3CN)(N(CH3)2)2* + N(CH3)2*", "values": "as above"}, {"step": "Ta((CH3)3CN)(N(CH3)2)2* → Ta((CH3)3CN)(N(CH3)2)* + N(CH3)2*", "values": "as above"}, {"step": "Ta((CH3)3CN)(N(CH3)2)* → Ta(N(CH3)2)* + (CH3)3CN*", "values": "as above"}, {"step": "(CH3)3CN* → CH3C(CH2)(CH3)N* + H*", "values": "as above"}, {"step": "CH3C(CH2)(CH3)N* → CH3C(CH2)CH3* + N*", "values": "as above"}, {"step": "CH3C(CH2)CH3* → CH3C(CH2)CH3(g)", "values": "as above"}, {"step": "Ta(N(CH3)2)* → Ta* + N(CH3)2*", "values": "as above"}, {"step": "N(CH3)2* → CH3NCH2* + H*", "times": "3", "values": "as above"}, {"step": "CH3NCH2* → CH3NCH2(g)", "times": "3", "values": "as above"}, {"step": "2 H* → H2*", "times": "2", "values": "as above"}, {"step": "H2* → H2(g)", "times": "2", "values": "as above"}, {"step": "Ta* → Ta(s)", "values": "as above"}, {"step": "2/5 Al3Ta(s) → 1/5 Ta2Al(s) + Al*", "times": "1/2", "reaction_energy_eV": {"rev-vdW-DF2": 0.61, "r²SCAN+rVV10": 0.75, "optB88-vdW": 0.59}}, {"step": "2 Ta(s) + Al* → Ta2Al(s)", "times": "1/2", "values": "as above"}]}, "by_thermodynamics": {"about": "Each reactant's most favourable overall reaction by itself or with the film, whatever its rate, among the calculated solids and this network's gases, by rev-vdW-DF2's free energy at 300 °C.", "Ta((CH3)3CN)(N(CH3)2)3": {"reaction": "48/13 Al3Ta(s) + Ta((CH3)3CN)(N(CH3)2)3(g) → 23/13 Al4C3(s) + 4 AlN(s) + 61/13 TaC(s) + 27/2 H2(g)", "electronic energy, and free energy at 200, 300 and 400 °C with each gas at 1 bar, in eV": {"rev-vdW-DF2": [-10.73, -20.19, -21.51, -22.87], "r²SCAN+rVV10": [-10.82, -20.27, -21.6, -22.96], "optB88-vdW": [-12.37, -21.82, -23.14, -24.5], "RPBE": [-5.32, -14.77, -16.09, -17.45]}, "agreement": "The functionals agree on the sign at 300 °C, where they differ by up to 7.05 eV, or 34% of its mean size."}, "Al(N(CH3)2)3": {"reaction": "60/13 Al3Ta(s) + [Al(N(CH3)2)3]2(g) → 32/13 Al4C3(s) + 6 AlN(s) + 60/13 TaC(s) + 18 H2(g)", "electronic energy, and free energy at 200, 300 and 400 °C with each gas at 1 bar, in eV": {"rev-vdW-DF2": [-13.17, -26.23, -28.09, -29.99], "r²SCAN+rVV10": [-13.32, -26.38, -28.23, -30.14], "optB88-vdW": [-15.32, -28.39, -30.24, -32.14], "RPBE": [-7.27, -20.33, -22.18, -24.09]}, "agreement": "The functionals agree on the sign at 300 °C, where they differ by up to 8.06 eV, or 30% of its mean size."}, "H2": "none"}, "decomposition_in_the_gas": {"method": "Single points in Gaussian bases in our DFT code, on PBE0-D3(BJ) structures, for the single steps that a search with the learned potential OrbMol-v2 found likeliest. Saddles have transition-state theory's rates, and bonds that break without one a ceiling, from rejoining at every collision. The rates are for 10 Pa of the vapour in 100 Pa of N2, and are forward ones alone, so less is lost where the products rejoin. Surfaces, chains and routes of several steps aren't counted, and can be far faster. Against 5 measured rates of silanes' and aluminium alkyls' eliminations at high pressure, the rates were off by a mean factor of 18.1 in ωB97M-V, 19.8 in PBE0-D3(BJ) and 86.0 in r²SCAN-D4. As free-energy barriers, in ωB97M-V, 8 differences between them of over 0.2 eV (0.68 on average) were 29% off, and 100% had the right sign. So ωB97M-V missed our pass mark (tenfold, with differences under 50% off and 85% right in sign). No transition metal's rate was checked, nor the slowing at low pressure. These rates aren't in the simulation.", "Ta((CH3)3CN)(N(CH3)2)3": {"fastest_at_400_°C": "Ta((CH3)3CN)(N(CH3)2)3 → Ta((CH3)3CN)(CH3NCH2)(N(CH3)2) + HN(CH3)2", "log10 of a ceiling on the calculated channels' forward rate per second at 200, 300 and 400 °C": {"ωB97M-V": [-7.6, -3.8, -0.8], "PBE0-D3(BJ)": [-8.4, -4.2, -0.8], "r²SCAN-D4": [-7.3, -3.5, -0.3], "ωB97M(2)": [-7.4, -3.7, -0.9]}}, "Al(N(CH3)2)3": {"fastest_at_400_°C": "Al(N(CH3)2)3 → AlH(N(CH3)2)2 + CH3NCH2", "doubts": ["These are the rates of the route through single Al(N(CH3)2)3 alone, and neither the vapour's rate nor a ceiling on it: at 300 °C it's mostly oligomers, which may decompose far faster by themselves.", "Some of these results are doubtful; see the notes after them."], "log10 of the calculated channels' forward rate per second at 200, 300 and 400 °C": {"ωB97M-V": [-10.5, -5.0, -1.2], "PBE0-D3(BJ)": [-9.6, -4.3, -0.5], "r²SCAN-D4": [-8.3, -3.2, 0.4], "ωB97M(2)": [-10.5, -5.0, -1.2], "CCSD(T)": [-10.8, -5.3, -1.4]}, "notes_on_the_results": {"doubts": ["The splitting of Al2(N(CH3)2)6 isn't counted as decomposition. In ωB97M-V, under 0.1% of the formula units in 10 Pa are single Al(N(CH3)2)3 at 100 °C, and 16.8% at 400 °C. The total lacks their reactions with each other, and the oligomers' own channels."]}}, "H2": {"fastest_at_400_°C": "H2 → 2 H", "log10 of a ceiling on the calculated channels' forward rate per second at 200, 300 and 400 °C": {"ωB97M-V": [-39.8, -31.6, -25.8], "PBE0-D3(BJ)": [-38.0, -30.1, -24.5], "r²SCAN-D4": [-39.4, -31.3, -25.6], "ωB97M(2)": [-39.8, -31.6, -25.8], "CCSD(T)": [-40.2, -31.9, -26.1]}}}}, "simulated_growth": {"about": "Simulated every 25 °C. Growth is the metal's atoms a nm² in the last cycle, and counts from 0.15. It's unlimited, as in chemical vapour deposition, if it's over 30 or if a dose of the precursor by itself still deposits over a quarter as much after 200 to 1,900 s of it, on the shared steps, which lack any traps or routes that this cycle's add. That deposit may then still be changing, by tenfold or more. What one reactant deposits otherwise is named at about that share, and etching is a net loss of the metal. Such rates assume an endless supply of gas. Self-limited growth needn't be saturated, since the cycle may clear the residues that stop a reactant by itself. A window is where growth is self-limited, the metal's share of the deposit is within 9 at.% of the film's, the precursor doesn't go on depositing with its residues, and no foreign solid is named. One is named only if it's favoured at the end of every dose (in unlimited growth, of the precursor's), among the elements and the incomplete set of compounds, nearly all binary, that were calculated. The face also has to hold over one atom a nm² of each of its foreign elements, even if only in whole ligands, so a solid may be favoured within a window too. Of several, the one that gains most for each of its atoms is named, though another may be more stable. Where the cycles swing, and no solid passes that test in all of them, one that passes it in over half of them is named. All four functionals put every checked deposition from a halide, a carbonyl or RuO4 too far uphill, by about half of its enthalpy's mean size, so a lack of growth, or etching, may be false even where they agree.", "doubt": "Any metal from the precursor by itself grows at this compound face's rates, though it would soon cover the face, so such growth may be false. The precursor's carbon has no sink in the model's main runs, so any that stays shuts the face, and limits the growth by assumption. A lack of deposition by the precursor alone, or a window's upper end, is therefore no sign that it's stable. In the other limit, if its carbon can also become graphite with no barrier, which may be too easy, the precursor alone first goes on depositing at 350 °C in rev-vdW-DF2. Only bare C atoms and chains become graphite, so any other fragments can jam the face, and delay that by over 100 K. At 325 °C in r²SCAN+rVV10 the cycles don't settle, but swing, and their mean is given. Such swings need the model's uniform layer, and may not be real. Near or below the simulated amounts of N*, DFT's layers rebuild the face or react, so their saturation is unsure, and a real face may go on reacting.", "rev-vdW-DF2": {"°C": [100, 150, 200, 250, 300, 350, 400], "Ta in a cycle": [0, 0, 0, 0, 0.019, 0.018], "Al in a cycle": [0, 0, 0, 0, 0.24], "Ta from the precursor alone, with no sink for its carbon": [0, 0, 0, 0, 0.028, 0.1, 0.086], "the same if its residues can form solids": [0, 0, 0, 0, 0.029, 0.021], "Ta from the precursor alone, if its residues can form solids, and its carbon graphite, with no barrier": [0, 0, 0, 0, 0.029, 3.1], "atoms from Al(N(CH3)2)3 alone, in one dose after a long exposure of the clean face": [0, 0, 0, 0, 0, 0.91, 0.0054], "still_changing_in_the_last_cycle": "300 to 350 °C", "earlier_cycles_that_did_grow_where_the_last_doesn't,_if_ten_or_more": {"325 °C": 20, "350 °C": 21}, "where_the_layer_swings_from_cycle_to_cycle_so_that_the_last_ones'_mean_is_given": "225 °C", "C left in broken ligands by its first dose": [0, 0.01, 0.36, 0.022, 0.036], "at_350_°C_where_the_cycles_give_no_growth": {"left_on_each_nm2": {"Al*": 17, "CCC*": 5.3, "NH*": 1.2, "N*": 0.55}, "most_limiting_step": "None was found within a few cycles, but making CH3NCH2* → CH3NCH2(g) ten times faster both ways helps later. Over the last 20 of 200 more cycles the mean growth is 0.021 with that haste, and 0.0079 without. No other step was followed so long."}}, "r²SCAN+rVV10": {"°C": [100, 150, 200, 250, 300, 350, 400], "Ta in a cycle": [0, 0, 0, 0, 0.0064, 0.016], "Al in a cycle": [0, 0, 0, 0.19, 0.31, 23], "Ta from the precursor alone, with no sink for its carbon": [0, 0, 0, 0, 0, 0.028, 0.018], "Ta from the precursor alone, if its residues can form solids, and its carbon graphite, with no barrier": [0, 0, 0, 0, 0], "atoms from Al(N(CH3)2)3 alone, in one dose after a long exposure of the clean face": [0, 0, 0.0059, 0.029, 0, 5.5, 55], "still_changing_in_the_last_cycle": "250 and 375 to 400 °C", "earlier_cycles_that_did_grow_where_the_last_doesn't,_if_ten_or_more": {"400 °C": 43}, "where_the_layer_swings_from_cycle_to_cycle_so_that_the_last_ones'_mean_is_given": "300 to 325 °C", "C left in broken ligands by its first dose": [0, 0, 0.05, 0.028, 0.018], "at_400_°C_where_the_cycles_give_no_growth": {"left_on_each_nm2": {"Al*": 14, "CCC*": 5.3, "N*": 0.31}}}, "optB88-vdW": {"°C": [100, 150, 200, 250, 300, 350, 400], "Ta in a cycle": [0, 0, 0, 0, 0.03, 0.015], "Al in a cycle": [-0.0091, 0, 0, 0.011, 0.09, 0.066], "Ta from the precursor alone, with no sink for its carbon": [0, 0, 0, 0.007, 0.012, 0.028, 0.14], "the same if its residues can form solids": [0, 0, 0, 0.007, 0.014, 0.12, 0.36], "Ta from the precursor alone, if its residues can form solids, and its carbon graphite, with no barrier": [0, 0, 0, 0.007, 0.014, 0.14, 1.5], "still_changing_in_the_last_cycle": "350 to 450 °C", "where_the_film_loses_almost_only_Al,_which_can't_last": "100 and 175 °C", "earlier_cycles_that_did_grow_where_the_last_doesn't,_if_ten_or_more": {"325 °C": 18, "400 °C": 70}, "where_the_layer_swings_from_cycle_to_cycle_so_that_the_last_ones'_mean_is_given": "250 to 275 °C", "C left in broken ligands by its first dose": [0, 0.074, 0.24, 0.025, 0.085], "at_325_°C_where_the_cycles_give_no_growth": {"most_limiting_step": "(CH3)3CN* → CH3C(CH2)(CH3)N* + H*, in the dose and purge of Al(N(CH3)2)3. Its barrier on the bare face is 1.96 eV. Made ten times faster both ways, it raises the growth a few cycles later from 0.14 to 0.41, the most of 32 tried that pile up no residue. Over the last 20 of 200 more cycles the mean growth is 0.23 with that haste, and 0.11 without."}}, "RPBE": {"outcomes": {"50 °C": "no growth of Al3Ta", "75 to 100 °C": "no growth of Al3Ta, with solid AlN favoured", "125 °C": "no growth of Al3Ta, with solid TaC favoured", "150 to 250 °C": "no growth of Al3Ta", "275 to 325 °C": "no growth of Al3Ta; the co-reactant by itself, from the clean face, goes on depositing its own metal", "350 to 650 °C": "the cycles deposit an excess of the co-reactant's metal; the co-reactant by itself, from the clean face, goes on depositing its own metal"}, "°C": [100, 150, 200, 250, 300, 350, 400], "Ta in a cycle": [0, 0, 0, 0, 0, 0, 0], "Al in a cycle": [0, 0, 0, 0, 0.49, 4.0], "Ta from the precursor alone, with no sink for its carbon": [0, 0, 0, 0, 0, 0, 0], "Ta from the precursor alone, if its residues can form solids, and its carbon graphite, with no barrier": [0, 0, 0, 0, 0, 0, 0], "atoms from Al(N(CH3)2)3 alone, in one dose after a long exposure of the clean face": [0, 0, 0, 0.0092, 0.48, 4.0], "C left in broken ligands by its first dose": [0, 0, 0, 0, 0, 0, 0], "at_325_°C_where_the_cycles_give_no_growth": {"left_on_each_nm2": {"Al*": 15}}}, "rev-vdW-DF2, if every adsorbate crowds every other": {"50 to 75 °C": "no growth of Al3Ta, with solid AlN favoured", "100 to 125 °C": "no growth of Al3Ta, with solid TaC favoured", "150 °C": "no growth of Al3Ta, with solid AlN favoured", "175 °C": "no growth of Al3Ta, with solid TaC favoured", "200 to 325 °C": "no growth of Al3Ta, with solid AlN favoured", "350 °C": "self-limited growth, with solid AlN favoured; the precursor by itself deposits more if its residues can form TaN", "375 °C": "unlimited growth, with solid AlN favoured; the precursor by itself deposits more if its residues can form TaN", "400 to 475 °C": "unlimited growth, with solid TaC favoured", "500 to 525 °C": "no growth of Al3Ta, with solid C favoured; the co-reactant by itself, from the clean face, goes on depositing its own metal", "550 °C": "the cycles deposit an excess of the co-reactant's metal, with solid C favoured; the co-reactant by itself, from the clean face, goes on depositing its own metal", "575 °C": "the cycles deposit an excess of the co-reactant's metal, with solid C favoured; the co-reactant by itself, from the clean face, goes on depositing its own metal; the precursor by itself deposits more if its residues can form TaN", "600 °C": "unlimited growth, off the film's composition, with solid C favoured; the co-reactant by itself, from the clean face, goes on depositing its own metal; the precursor by itself deposits more if its residues can form TaN", "625 to 650 °C": "unlimited growth, off the film's composition, with solid TaC favoured; the co-reactant by itself, from the clean face, goes on depositing its own metal; the precursor by itself deposits more if its residues can form TaN"}}, "one_simulated_cycle": {"about": "Cycle 100 of rev-vdW-DF2's simulation at 400 °C, on each nm². Only the largest amounts are given.", "doses": [{"dose": "Ta((CH3)3CN)(N(CH3)2)3", "gases_given_off_less_taken_up": {"CH3NCH2(g)": 0.069, "H2(g)": 0.045, "Ta((CH3)3CN)(N(CH3)2)3(g)": -0.023, "CH3C(CH2)CH3(g)": 0.015}, "left_after_its_purge": {"Al*": 17, "CCC*": 5.3, "N*": 0.23, "NH*": 0.074}, "change_in_solids": {"Al(s)": -0.043}}, {"dose": "Al(N(CH3)2)3", "gases_given_off_less_taken_up": {"CH3NCH2(g)": 2800, "AlH(N(CH3)2)2(g)": 2800, "[Al(N(CH3)2)3]2(g)": -1100, "Al(N(CH3)2)3(g)": -580, "H2(g)": 2.1, "HN(CH3)2(g)": 0.28, "HCN(g)": 0.23}, "left_after_its_purge": {"Al*": 17, "CCC*": 5.3, "N*": 0.21, "NH*": 0.084}, "change_in_solids": {"Al(s)": 1.4}}, {"dose": "H2", "gases_given_off_less_taken_up": {"HCN(g)": 0.0057}, "left_after_its_purge": {"Al*": 17, "CCC*": 5.3, "N*": 0.22, "NH*": 0.073}, "change_in_solids": {}}]}, "simulated_window_up_to_400_°C": {"rev-vdW-DF2": "none", "r²SCAN+rVV10": "none", "optB88-vdW": "none", "RPBE": "none", "agreement": "No functional has one.", "rev-vdW-DF2, if every adsorbate crowds every other": "none", "self-limited growth, without the window's other conditions": {"rev-vdW-DF2": "none", "r²SCAN+rVV10": "none", "optB88-vdW": "350 to 375 °C", "RPBE": "none"}}}